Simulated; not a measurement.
{"material": "Pnnm PtGe₂(110) on P-3m1 TiSe₂(0001)", "family": "joints between two conductors", "design": {"substrate": "TiSe2", "film": "PtGe2", "fit": 1}, "method": "One abrupt interface between two stoichiometric slabs in vacuum, at 0 K, with the film strained to the substrate. Indices are on the axes of each space group's standard setting. Each crystal was relaxed beforehand in r²SCAN+rVV10 in VASP. The learned potential PET-MAD ranked its faces and endings, and with D3 chose the arrangement, and but for magnetic metals and some other magnets set the film's thinning and inner displacements and each slab's far face, which DFT holds as they are. r²SCAN+rVV10 in our DFT code (PAW, 480 eV, dipole correction) relaxed up to 6 Å on each side of the interface, and the same atoms of each slab alone, for up to three pairs of endings. The values are those of the pair with the highest work of separation less the cost of its two cuts, which is the potential's less what the bare slabs gain in DFT.", "check_against_measurements": {"summary": "The works were compared with published values for 30 pairs. The 6 pairs of solid elements, whose values rest on estimated surface energies, were 0.27 J/m² off (root mean square), but the 24 of a metal on a carbide, nitride or boride, mostly measured as liquid drops and then raised by 28% (the median by which the solid metals' calculated surface energies exceed their liquids' measured surface tensions), were 1.3 J/m² too high on average, and their differences hardly beat predicting none (1.15 against 1.26 J/m²). The work functions of 41 faces, nearly all of elements, were 0.31 eV off, and 0.11 eV too low on average. Works between other compounds, and the distance, are unchecked. About a fifth of the library was added after this comparison: most of its magnets, ordered alloys and semimetals, every crystal of over 24 atoms, and those with Pr, Nd or a noble gas.", "properties": {"work of separation": {"bar": "missed, with an error in a change of 1.18 J/m², against a bar of 0.45 and 1.44 for predicting no change", "least_change_taken_as_resolved": "1.45 J/m²"}, "contact potential": {"bar": "missed, with an error in a change of 0.41 eV, against a bar of 0.30 and 0.82 for predicting no change", "least_change_taken_as_resolved": "0.45 eV"}}}, "warnings": ["Nothing tests how far the two crystals would react in time, or whether this interface could be grown. Other faces, endings or oxygen contents can give very different values."], "caution": "Some of these results are doubtful; see the notes after them.", "substrate": {"formula": "TiSe2", "space_group": "P-3m1", "lattice_lengths_A": [3.546, 3.546, 6.074], "face": "(0001)", "cells_in_the_ending": 1, "outer_planes_before_relaxing": "Se, Ti at 1.5 Å", "on_the_relaxed_bare_face": "each element's outermost atom lies at a depth of 0.0 Å for Se and 1.5 Å for Ti", "bare_work_function_eV": 5.5}, "film": {"formula": "PtGe2", "space_group": "Pnnm", "lattice_lengths_A": [5.759, 6.216, 2.939], "face": "(110)", "cells_in_the_ending": 1, "outer_planes_before_relaxing": "Ge, Ge at 1.1 Å, Pt₂ at 1.9 Å, Ge at 2.8 Å", "on_the_relaxed_bare_face": "each element's outermost atom lies at a depth of 0.0 Å for Ge and 1.2 Å for Pt", "note": "The lattice lengths are the unstrained crystal's, and the bare levels the strained film's.", "bare_work_function_eV": 4.58}, "fit": "2 cells of PtGe₂(110) on 5 of TiSe₂(0001), with [001] along [1-100], in 54.5 Å² and 66 atoms; the film is strained by +4.6% and +4.5% in the plane and −3.0% along its normal", "values": {"work_of_separation_J_per_m2": 0.53, "shortest_distance_across_A": 2.5, "contact_potential_eV": -0.92}, "standard_errors": {}, "definitions": {"work_of_separation_J_per_m2": "The energy to part the interface into two relaxed slabs, with the film still strained.", "shortest_distance_across_A": "The shortest distance between an atom of the substrate and one of the film.", "contact_potential_eV": "The film's work function less the substrate's, on the bare faces that join."}, "search": ["the learned potential PET-MAD, with D3's dispersion, relaxed 32 placings, and has a work of separation of 0.55 J/m² for this one", "TiSe₂ ends, before relaxing and in one cell of its face, in Se, Ti at 1.5 Å", "PtGe₂ ends, before relaxing and in one cell of its face, in Ge, Ge at 1.1 Å, Pt₂ at 1.9 Å, Ge at 2.8 Å"], "other_endings": [], "bonding": "shortest distance across 2.50 Å (Ge–Se, the film's atom first); contacts within 1.17 times their covalent radii and 0.7 Å of both atoms' shortest: Ge–Se 3.7 per nm² at 2.50–2.64 Å", "structure": {"cell_A": [[0.0, 6.142, 0.0], [-8.865, -3.071, 0.0], [0.0, 0.0, 35.84]], "symbols": "Se Ti Se Se Ti Se Se Ti Se Se Ti Se Se Ti Se Se Ti Se Se Ti Se Se Ti Se Se Ti Se Se Ti Se Ge Ge Pt Pt Ge Ge Ge Ge Pt Pt Ge Ge Ge Ge Pt Pt Ge Ge Ge Ge Pt Pt Ge Ge Ge Ge Pt Pt Ge Ge Ge Ge Pt Pt Ge Ge", "substrate_atoms": 30, "positions_from_the_learned_potential_A": [[-5.32, 1.02, 6.85], [-7.1, -0.01, 8.37], [-7.1, 2.05, 9.89], [-5.33, 1.0, 12.79], [-7.08, -0.01, 14.32], [-7.05, 2.02, 15.95], [-1.78, 1.02, 6.85], [-3.55, -0.01, 8.37], [-3.55, 2.05, 9.89], [-1.77, 1.06, 12.87], [-3.57, -0.04, 14.28], [-3.54, 2.02, 15.84], [-3.55, 4.09, 6.85], [-5.33, 3.06, 8.37], [-5.32, -1.02, 9.89], [-3.52, 4.07, 12.82], [-5.35, 3.06, 14.24], [-5.33, -1.06, 15.81], [-7.09, -2.05, 6.85], [-0.01, 6.13, 8.37], [-0.0, 2.05, 9.89], [-7.13, -2.06, 12.82], [-0.07, 0.1, 14.39], [-8.86, -0.98, 15.91], [-0.0, 4.09, 6.85], [-1.78, 3.06, 8.37], [-1.78, 5.12, 9.89], [-8.86, 1.08, 12.86], [-1.68, 3.18, 14.35], [-1.79, 5.17, 15.94], [-3.78, -1.3, 28.99], [-8.06, 3.31, 28.25], [-1.18, 4.84, 27.68], [-5.6, 3.31, 27.68], [-3.04, 3.3, 26.81], [-6.3, -1.3, 25.85], [-8.83, -1.3, 25.49], [-3.21, 3.3, 24.32], [-5.15, -1.3, 23.62], [-0.71, 3.31, 23.62], [-7.09, 3.31, 22.87], [-1.52, 4.84, 21.79], [-4.04, -1.29, 21.41], [-7.23, 3.15, 20.38], [-0.17, 1.74, 19.56], [-4.7, 3.34, 19.53], [-2.21, 3.23, 19.0], [-6.44, -1.34, 18.33], [-3.78, 1.77, 28.99], [-8.06, 0.23, 28.25], [-1.18, 1.77, 27.68], [-5.6, 0.24, 27.68], [-3.04, 0.23, 26.81], [-6.3, 1.77, 25.85], [-8.83, 1.77, 25.49], [-3.21, 0.23, 24.32], [-5.15, 1.77, 23.62], [-0.71, 0.23, 23.62], [-7.09, 0.22, 22.85], [-1.41, 1.77, 21.73], [-3.98, 1.75, 21.37], [-7.22, 0.36, 20.35], [-0.41, 4.83, 19.59], [-4.7, 0.19, 19.5], [-2.21, 0.23, 18.87], [-5.17, 1.79, 17.71]], "relaxed_positions_A": [[-5.32, 1.02, 6.85], [-7.1, -0.01, 8.37], [-7.1, 2.05, 9.89], [-5.33, 1.01, 12.82], [-7.08, -0.02, 14.35], [-7.05, 2.03, 15.99], [-1.78, 1.02, 6.85], [-3.55, -0.01, 8.37], [-3.55, 2.05, 9.89], [-1.77, 1.07, 12.89], [-3.56, -0.04, 14.29], [-3.53, 2.02, 15.86], [-3.55, 4.09, 6.85], [-5.33, 3.06, 8.37], [-5.32, -1.02, 9.89], [-3.52, 4.07, 12.84], [-5.34, 3.05, 14.31], [-5.31, -1.06, 15.84], [-7.09, -2.05, 6.85], [-0.01, 6.13, 8.37], [-0.0, 2.05, 9.89], [-7.12, -2.06, 12.85], [-0.06, 0.11, 14.4], [-8.86, -0.97, 15.93], [-0.0, 4.09, 6.85], [-1.78, 3.06, 8.37], [-1.78, 5.12, 9.89], [-8.84, 1.09, 12.88], [-1.68, 3.19, 14.37], [-1.79, 5.18, 15.94], [-3.8, -1.32, 29.04], [-8.08, 3.29, 28.31], [-1.2, 4.83, 27.73], [-5.62, 3.29, 27.74], [-3.06, 3.29, 26.87], [-6.33, -1.31, 25.9], [-8.85, -1.31, 25.55], [-3.23, 3.29, 24.37], [-5.17, -1.31, 23.67], [-0.74, 3.29, 23.68], [-7.12, 3.29, 22.91], [-1.52, 4.83, 21.85], [-4.01, -1.29, 21.49], [-7.22, 3.15, 20.43], [-0.19, 1.73, 19.61], [-4.67, 3.35, 19.6], [-2.19, 3.26, 19.04], [-6.5, -1.35, 18.41], [-3.8, 1.75, 29.04], [-8.08, 0.22, 28.31], [-1.2, 1.76, 27.73], [-5.62, 0.22, 27.74], [-3.06, 0.22, 26.87], [-6.33, 1.76, 25.9], [-8.85, 1.76, 25.55], [-3.23, 0.22, 24.37], [-5.17, 1.76, 23.67], [-0.74, 0.22, 23.68], [-7.12, 0.22, 22.9], [-1.45, 1.75, 21.79], [-4.0, 1.74, 21.43], [-7.25, 0.34, 20.42], [-0.41, 4.86, 19.65], [-4.69, 0.16, 19.56], [-2.22, 0.23, 18.89], [-5.12, 1.8, 17.78]], "largest_force_eV_per_A": 0.01}, "notes_on_the_results": {"warnings": ["TiSe₂ has few states at its Fermi level, which its faces, strain or doping can therefore move, and it's calculated without spin–orbit coupling."]}, "run_times": ["structure search with the learned potential PET-MAD and D3 (66 atoms): 142 s on 16 vCPUs (AMD EPYC).", "r²SCAN+rVV10 relaxation of a slab in our DFT code, 3 runs (30 to 66 atoms): 81 to 106 s each on 16 vCPUs (AMD EPYC, Intel Xeon).", "r²SCAN+rVV10 single point of a slab in our DFT code (66 atoms): 165 s on 60 vCPUs (Intel Xeon).", "r²SCAN+rVV10 single point of a slab in our DFT code, 2 runs (30 to 36 atoms): 89 to 124 s each on 16 vCPUs (AMD EPYC, Intel Xeon)."]}